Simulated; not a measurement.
{"formula": "Mg4Cu2Zn", "space_group": "R-3m", "property": "plasma frequency and Fermi velocity", "method": {"name": "r²SCAN", "program": "The DFT code and BoltzTraP2 26.3.1", "known_error": "In our tests on 28 metals, its plasma frequencies missed the measured ones by 13% in the median and were mostly too high, most of all in the magnets Fe and FeSn, at 1.7 and 2.6 times the measured."}, "notes": ["BoltzTraP2 interpolated the bands from 512 irreducible k-points. The sums over the Fermi surface are at 300 K, without spin–orbit coupling. The plasma frequency is Drude's, unscreened. All electrons are taken to have one mean free path λ, which isn't calculated. Correlations that make electrons heavier are left out."], "structure": {"cell": {"a": 4.47, "c": 21.257}, "sites": [["Mg", "6c", 0, 0, 0.1301], ["Mg", "6c", 0, 0, 0.3834], ["Cu", "6c", 0, 0, 0.2571], ["Zn", "3a", 0, 0, 0]], "relaxed_in": "r²SCAN", "starting_structure": "a calculated one from the Alexandria database"}, "values": {"plasma_frequency_eV": 6.75, "rms_fermi_velocity_1e5_m_per_s": 10.4, "resistivity_times_mean_free_path_1e-16_ohm_m2": 11.7, "lowest_plasma_frequency_eV": 6.28, "highest_plasma_frequency_eV": 6.98, "resistivity_times_mean_free_path_along_best_axis_1e-16_ohm_m2": 11.1, "resistivity_times_mean_free_path_along_worst_axis_1e-16_ohm_m2": 13.1}, "ground_state": {"method": "r²SCAN", "program": "dft", "energy_above_hull_meV_per_atom": 101, "magnetic_order": "none"}, "notes_on_the_results": {"notes": ["The plasma frequency is 6.98 eV in the ab plane and 6.28 along c, with a root mean square of 6.75. On their own k-mesh, these sums have 0.28 states per eV and atom at the Fermi level.", "The resistivity times λ is 11.1 × 10⁻¹⁶ Ω m² in the ab plane and 13.1 along c, with a harmonic mean of 11.7."]}, "run_times": {"this_property": ["r²SCAN single point with band energies, 2 runs (7 atoms, 392 k-points): 19 s (bands at 88 k-points) and 29 s (bands at 213 k-points) on 4 vCPUs (Intel Xeon).", "r²SCAN single point with band energies, 3 runs (7 atoms, 392 k-points): from 7 s to 14 s (both of those: bands at 320 k-points) on 16 vCPUs, summing to 33 s.", "BoltzTraP2, band interpolation and Boltzmann transport, 3 runs (7 atoms, 5 bands): from 12 s (88 irreducible k-points) to 15 s (512 irreducible k-points) on 4 vCPUs (Intel Xeon), summing to 39 s.", "Together these used 15 vCPU-minutes."]}}